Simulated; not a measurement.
{"formula": "SrGa2Si2", "space_group": "I4/mmm", "property": "electric field gradients and quadrupole couplings", "method": {"name": "r²SCAN", "program": "dft", "known_error": "In our tests on 74 crystals, 83 quadrupole couplings of various elements lay typically 10% from the measured ones, and within 25% four times in five, though small ones can be far off."}, "notes": ["The gradients are for atoms at rest. Vzz is the tensor's principal value of largest size. A coupling is the size of eQVzz/h, for the isotope's tabulated quadrupole moment Q (Stone, IAEA, INDC(NDS)-0833, 2021)."], "caution": "Some of these results are doubtful; see the notes after them.", "values": {"sites": {"Sr": {"Vzz_1e21_V_per_m2": -0.97, "asymmetry": 0.0, "isotope": "87Sr", "quadrupole_coupling_size_MHz": 7.15, "highest_NQR_line_MHz": 1.19}, "Ga": {"Vzz_1e21_V_per_m2": -5.17, "asymmetry": 0.0, "Vzz_axis": "along c", "isotope": "69Ga", "quadrupole_coupling_size_MHz": 21.4, "highest_NQR_line_MHz": 10.7}, "Si": {"Vzz_1e21_V_per_m2": -0.25, "asymmetry": 0.0}}}, "structure": {"cell": {"a": 4.648, "c": 9.441}, "sites": [["Sr", "2a", 0, 0, 0], ["Ga", "4d", 0, 0.5, 0.25], ["Si", "4e", 0, 0, 0.3717]], "relaxed_in": "r²SCAN", "starting_structure": "a calculated one from the Alexandria database"}, "ground_state": {"method": "r²SCAN", "program": "dft", "energy_above_hull_meV_per_atom": 130, "magnetic_order": "none"}, "notes_on_the_results": {"notes": ["By Löwdin's projections, Ga's p orbital along the axis of Vzz holds 0.81 electrons, and the two across it 0.62 each on average. These counts move charge from anions to cations, so they compare only between sites with like neighbours, and to about 0.03 electron. In our tests an imbalance of under 0.2 electron followed the gradient poorly.", "At Sr and Si, a coarser mesh of k-points may change the gradient by up to a quarter, or by 0.04 × 10²¹ V/m² where it is small.", "The remaining notes are on the crystal's structure and ground state.", "Another structure of this formula, one built by analogy with a form of SrAl₂Si₂, in space group P-3m1, lies 15 meV per atom below the crystal."]}, "run_times": {"this_property": ["r²SCAN single point with electric field gradients, 2 runs (5 atoms): 16 s (2,025 k-points) and 26 s (3,888 k-points) on 4 vCPUs (Intel Xeon).", "r²SCAN single point (5 atoms, 864 k-points): 8 s on 4 vCPUs (Intel Xeon).", "Together these used 3.3 vCPU-minutes."]}}